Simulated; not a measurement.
{"material": "ZrO2 with Ge on 6.25% of the cation sites, as a (111) film at +3% biaxial strain", "wanted": "its permittivity, stiffness and piezoelectric constants", "series": ["Fluorite oxides with 2 Ge on cation sites, in a cell of 32 formula units, as a (111) film at +3% strain: the host changes", "ZrO2 with 2 X on cation sites, in a cell of 32 formula units, as a (111) film at +3% strain: the element X changes", "ZrO2 with 2 Ge on cation sites, in a cell of 32 formula units, as a (111) film: the strain changes"], "method": "Plane-wave PAW DFT in our DFT code, at 0 K, in a neutral periodic cell of 32 formula units, Zr30Ge2O64, with a smooth cutoff centred at 570 eV (510 in HSE06). Structures were searched with the learned potential PET-MAD, and relaxed on the forces of r²SCAN+rVV10. The cations are in one fixed quasi-random arrangement. The search for the tetragonal phase leans against forms in which Hf and Zr lose their eighth bond, so such a form can lie lower. The film is a bulk cell with no surfaces, whose plane is held at this strain from the same composition's stress-free polar phase (positive is tensile). It can stretch and shear out of that plane. The other phases are clamped to that plane, each in the lowest of the orientations that fit it best. One that wasn't found may last in an orientation that fits less well. Values in r²SCAN, PBEsol and LDA are each relaxed again in that functional, on its own lattice. Gaps are between the last filled and the first empty level on four k-points that include Γ, after a search for lower electronic states, and HSE06's are on the r²SCAN+rVV10 structures. Optical permittivities and Born charges are by perturbation theory, on k-points that our DFT code refines. The ions' harmonic response, the stiffness and the Berry phases are by finite differences on the k-point (¼, ¼, ¼).", "definitions": "Permittivities are relative and at fixed strain, stiffnesses are at fixed field, and piezoelectric constants are the proper ones. All are those of one domain, with no part from moving walls, hopping defects or a change of phase. Axes 1, 2 and 3 are x, y and z, which lie along or near each cell's a, b and c. In the polar phase a is the long axis, and c points along the polarisation as counted from the fluorite structure. The tetragonal phase has a cell like the fluorite's, and its fourfold axis is that of its largest shift, which is usually a. d33f is along the normal of the film, with the plane across it clamped. A mean is a third of the trace. Stiffnesses are the slopes of the stress in the strained state, and C13 is that of σ3. The effective polar frequency is that at which one vibration with all the Born charges' strength would give the ions' part of the permittivity. The shifts are means along axis 3, for a field or a strain along it, and linearity is tested only there. Coordinations are Hoppe's effective ones.", "known_errors": ["Mean errors of r²SCAN+rVV10 against measurements at room temperature, with marks that were set beforehand: monoclinic and polar fluorites' static permittivity, 17% on 4 values (mark 25%); bulk yttria-stabilised zirconia's static permittivity, 21% on 4 values (mark 20%) and 44% on 1 change with doping, which misses; doped tetragonal and cubic films' static permittivity, 41% on 6 values (mark 25%), which misses; yttria-stabilised zirconia's optical permittivity, 9% on 1 value (mark 10%).", "For HfO2 and its alloys alone, the sizes were off by these amounts: static permittivity −31 to +145% (8 values).", "For ZrO2 and its alloys alone, the sizes were off by these amounts: static permittivity −11 to +27% (6 values); optical permittivity +9% (1 value).", "Laboratories differ by up to about half on these permittivities. Stiffnesses, piezoelectric constants, strained films and uncompensated vacancies weren't checked against measurements.", "Against denser k-meshes, in one or two doped cells, the semilocal permittivities, stiffnesses and e33 moved by 0.2% at most, and the shears' e by under 2%, but the one k-point splits tetragonal HfO2's two equal principal values by up to 6%.", "In 16 polar cells VASP, along our DFT code's patterns of shifts, differed on average by 2.9% in the ions' part of ε33, 3.7% in e33 and 0.6% in C33.", "In 3 doped hafnias, the standard deviation between two or three quasi-random arrangements was 0 to 2% in the monoclinic phase's mean static permittivity, 1 to 5% in the polar one's, 18 to 39% in the tetragonal one's and 7 to 43% in e33.", "In 5 doped zirconias, the standard deviation between two or three quasi-random arrangements was 0 to 1% in the monoclinic phase's mean static permittivity, 1 to 10% in the polar one's, 2 to 7% in the tetragonal one's and 3 to 32% in e33."], "doubts": ["Some of these results are doubtful; see the notes after them."], "phases": {"polar orthorhombic (Pca2₁)": {"not_found": "It distorted past our own limits for counting it as that phase, or changed its variant. It ended 0.33 Å rms from the pure polar phase, with 6 atoms over 0.7 Å from its sites, and 42% of the way to the monoclinic phase."}, "tetragonal (P4₂/nmc)": {"orientation": "It has its fourfold axis at about 55° to the film's normal.", "mean_static_permittivity": {"r²SCAN+rVV10": 34.8, "r²SCAN": 35.4, "PBEsol": 36.8, "LDA": 39.2}, "static_permittivity_normal_to_the_film": {"r²SCAN+rVV10": 25.6, "r²SCAN": 25.7, "PBEsol": 28.9, "LDA": 35.3}, "static_permittivity's_principal_values": {"r²SCAN+rVV10": [19.5, 29.6, 55.4], "r²SCAN": [19.7, 29.2, 57.2], "PBEsol": [21.2, 32.3, 56.7], "LDA": [21.8, 36.7, 59.1]}, "mean_optical_permittivity": {"r²SCAN+rVV10": 4.96, "r²SCAN": 4.93, "PBEsol": 5.42, "LDA": 5.41}, "gap_eV": {"r²SCAN+rVV10": 4.59, "r²SCAN": 4.59, "PBEsol": 4.05, "LDA": 4.06, "HSE06": 5.74}, "lattice_constants_A": {"r²SCAN+rVV10": [5.273, 5.106, 5.144], "r²SCAN": [5.29, 5.117, 5.158], "PBEsol": [5.251, 5.093, 5.136], "LDA": [5.198, 5.058, 5.094]}, "share_of_Hf_and_Zr_with_eight_bonds_of_those_that_vacancies_allow": {"r²SCAN+rVV10": 0.33, "r²SCAN": 0.33, "PBEsol": 0.33, "LDA": 0.53}, "what_explains_them_in_r²SCAN+rVV10": {"angles_deg": [91.8, 92.9, 93.0], "volume_per_cation_site_A3": 34.51, "density_g_per_cm3": 5.873, "by_element": {"Ge": {"coordination": 4.0, "bond_A": 1.798, "bader_charge_e": 2.48, "mean_born_charge_e": 3.91, "shift_against_O_pm_per_MV_per_cm": 0.62}, "Zr": {"coordination": 6.3, "bond_A": 2.141, "bader_charge_e": 2.69, "mean_born_charge_e": 5.36, "shift_against_O_pm_per_MV_per_cm": 1.6}, "O": {"coordination": 3.0, "bond_A": 2.103, "bader_charge_e": -1.34, "mean_born_charge_e": -2.63}}, "mean_stress_in_the_plane_GPa": 5.1, "anions'_mean_tetragonal_shift_along_a_b_c_A": [0.34, 0.0, 0.06], "effective_polar_frequency_per_cm": 244, "ions'_part_of_the_permittivity_33": {"linear": 35.4, "between fields of ±1 MV/cm": 35.7}}}, "monoclinic (P2₁/c)": {"orientation": "It has its long axis (when stress-free) at about 55° to the film's normal, its twofold axis at about 55° to the film's normal and the normal within its obtuse angle.", "mean_static_permittivity": {"r²SCAN+rVV10": 21.4, "r²SCAN": 21.8, "PBEsol": 22.3, "LDA": 21.0}, "static_permittivity_normal_to_the_film": {"r²SCAN+rVV10": 21.1, "r²SCAN": 21.4, "PBEsol": 22.0, "LDA": 20.8}, "static_permittivity's_principal_values": {"r²SCAN+rVV10": [17.5, 22.2, 24.5], "r²SCAN": [17.6, 22.6, 25.2], "PBEsol": [18.0, 23.3, 25.6], "LDA": [17.3, 22.0, 23.9]}, "mean_optical_permittivity": {"r²SCAN+rVV10": 4.97, "r²SCAN": 4.93, "PBEsol": 5.42, "LDA": 5.41}, "gap_eV": {"r²SCAN+rVV10": 3.93, "r²SCAN": 3.95, "PBEsol": 3.35, "LDA": 3.37, "HSE06": 5.04}, "lattice_constants_A": {"r²SCAN+rVV10": [5.19, 5.324, 4.993], "r²SCAN": [5.218, 5.33, 5.007], "PBEsol": [5.176, 5.318, 4.979], "LDA": [5.122, 5.287, 4.941]}, "what_explains_them_in_r²SCAN+rVV10": {"angles_deg": [91.0, 95.7, 91.5], "volume_per_cation_site_A3": 34.31, "density_g_per_cm3": 5.908, "by_element": {"Ge": {"coordination": 5.7, "bond_A": 1.938, "bader_charge_e": 2.5, "mean_born_charge_e": 4.49, "shift_against_O_pm_per_MV_per_cm": 0.61}, "Zr": {"coordination": 6.6, "bond_A": 2.139, "bader_charge_e": 2.68, "mean_born_charge_e": 5.31, "shift_against_O_pm_per_MV_per_cm": 0.68}, "O": {"coordination": 3.3, "bond_A": 2.121, "bader_charge_e": -1.33, "mean_born_charge_e": -2.63}}, "mean_stress_in_the_plane_GPa": 1.3, "effective_polar_frequency_per_cm": 334, "ions'_part_of_the_permittivity_33": {"linear": 18.2, "between fields of ±1 MV/cm": 18.2}}}}, "changes": {"from": "ZrO2 with Ge on 6.25% of the cation sites, as a (111) film at 0% biaxial strain", "the tetragonal phase's static permittivity normal to the film, with its fourfold axis at about 55° to the film's normal": {"r²SCAN+rVV10": -14.7, "r²SCAN": -18.6, "PBEsol": -12.7, "LDA": 0.7, "methods_agree_on_the_sign": "no"}}, "r²SCAN+rVV10_structure_of_the_tetragonal_phase": {"cell_A": [[10.543, -0.183, -0.161], [-0.366, 10.203, -0.161], [-0.366, -0.183, 10.281]], "fractional_positions": {"Ge": "0.0049 0.0028 0.0139; 0.2446 0.4957 0.2371", "Zr": "0.0196 0.0092 0.5064; 0.0051 0.2539 0.2451; 0.9936 0.2466 0.7486; 0.9986 0.5065 0.0126; 0.0043 0.5152 0.5015; 0.9847 0.7702 0.2700; 0.9918 0.7599 0.7720; 0.2509 0.9919 0.2384; 0.2452 0.9832 0.7494; 0.2444 0.2446 0.0059; 0.2559 0.2518 0.5023; 0.2299 0.4892 0.7445; 0.2649 0.7282 0.9810; 0.2577 0.7386 0.4790; 0.4918 0.0077 0.9975; 0.4883 0.0076 0.5001; 0.4941 0.2592 0.2650; 0.4908 0.2623 0.7651; 0.5162 0.4998 0.0105; 0.5126 0.4990 0.5148; 0.5046 0.7441 0.2521; 0.5084 0.7444 0.7518; 0.7333 0.9986 0.2405; 0.7369 0.9994 0.7362; 0.7554 0.2392 0.9860; 0.7587 0.2361 0.4859; 0.7577 0.4908 0.2535; 0.7612 0.4909 0.7509; 0.7449 0.7543 0.9989; 0.7411 0.7541 0.4992", "O": "0.1602 0.1400 0.1537; 0.0970 0.1542 0.3973; 0.1541 0.1286 0.6434; 0.0888 0.1039 0.9034; 0.0893 0.3584 0.0973; 0.1607 0.3945 0.3475; 0.0954 0.3698 0.6075; 0.1525 0.3442 0.8537; 0.1721 0.6041 0.1221; 0.0913 0.6458 0.3812; 0.1661 0.6208 0.6138; 0.1028 0.6100 0.8770; 0.0774 0.8944 0.1289; 0.1467 0.8885 0.3740; 0.0834 0.8777 0.6372; 0.1582 0.8526 0.8698; 0.4028 0.1369 0.1219; 0.3453 0.1166 0.3777; 0.4027 0.1439 0.6186; 0.3414 0.1193 0.8775; 0.3417 0.3897 0.1483; 0.4080 0.3577 0.4055; 0.3526 0.3890 0.6414; 0.3994 0.3665 0.9022; 0.4197 0.6460 0.0904; 0.3410 0.6129 0.3372; 0.4155 0.6505 0.5876; 0.3544 0.6234 0.8421; 0.3340 0.8871 0.0999; 0.3967 0.8652 0.3603; 0.3333 0.8954 0.5997; 0.4042 0.8729 0.8573; 0.6545 0.1186 0.1049; 0.5955 0.1197 0.3590; 0.6506 0.1172 0.6026; 0.5922 0.1222 0.8603; 0.5950 0.3799 0.1461; 0.6573 0.3762 0.3907; 0.5989 0.3813 0.6484; 0.6540 0.3787 0.8920; 0.6646 0.6230 0.1317; 0.5953 0.6235 0.3799; 0.6618 0.6235 0.6324; 0.6024 0.6252 0.8800; 0.5849 0.8754 0.1193; 0.6471 0.8732 0.3710; 0.5877 0.8749 0.6186; 0.6542 0.8750 0.8711; 0.9078 0.1088 0.1027; 0.8501 0.1320 0.3488; 0.8969 0.1095 0.6096; 0.8415 0.1408 0.8455; 0.8467 0.3615 0.1291; 0.9081 0.3791 0.3735; 0.8468 0.3546 0.6324; 0.9042 0.3819 0.8733; 0.9155 0.6113 0.1511; 0.8453 0.6256 0.3936; 0.9162 0.6030 0.6512; 0.8528 0.6333 0.8907; 0.8299 0.8525 0.1606; 0.8952 0.8751 0.4089; 0.8340 0.8480 0.6634; 0.9085 0.8856 0.9138"}}, "notes_on_the_results": {"doubts": ["In every method the tetragonal cell has distorted with the cell's own period, and only 33 to 53% of the Hf and Zr that could have eight bonds keep them. That can halve its permittivity."]}, "run_times": ["one phase's search with PET-MAD, and its r²SCAN+rVV10 relaxations in our DFT code, 3 runs (96 atoms): 198 to 278 s each on 4 vCPUs (AMD EPYC).", "one phase's search with PET-MAD, and its r²SCAN+rVV10 relaxations in our DFT code, 3 runs (96 atoms): 180 to 266 s each on 8 vCPUs (AMD EPYC).", "one phase's r²SCAN+rVV10 relaxations in our DFT code as a clamped film, with starts and steps from PET-MAD, 3 runs (96 atoms): 255 to 548 s each on 8 vCPUs (AMD EPYC).", "r²SCAN+rVV10 relaxations and responses to fields and strains, for 2 phases, in our DFT code (96 atoms): 2,158 s on 16 vCPUs (AMD EPYC).", "the phases relaxed again in r²SCAN, in our DFT code, with steps from PET-MAD (96 atoms): 203 s on 8 vCPUs (AMD EPYC).", "r²SCAN relaxations and responses to fields and strains, for 2 phases, in our DFT code (96 atoms): 593 s on 16 vCPUs (AMD EPYC).", "the phases relaxed again in PBEsol, in our DFT code, with steps from PET-MAD (96 atoms): 138 s on 8 vCPUs (AMD EPYC).", "PBEsol relaxations and responses to fields and strains, for 2 phases, in our DFT code (96 atoms): 623 s on 16 vCPUs (AMD EPYC).", "the phases relaxed again in LDA, in our DFT code, with steps from PET-MAD (96 atoms): 153 s on 8 vCPUs (AMD EPYC).", "LDA relaxations and responses to fields and strains, for 2 phases, in our DFT code (96 atoms): 624 s on 16 vCPUs (AMD EPYC).", "HSE06 single points in our DFT code, with a search for lower electronic states (96 atoms): 18 s on one H200."]}